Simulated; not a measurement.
{"formula": "PrEr3S6", "space_group": "P2_1/m", "property": "orbital make-up of the electronic states", "method": {"name": "r²SCAN, with Löwdin's projections of the states", "program": "our DFT code", "known_error": "In our tests on 61 crystals, our DFT code and VASP agreed within 0.05 eV on a centre and 1 point on a share nine times in ten, but another choice of orbitals often changes a share by 10 to 60% of itself, and typically moves a centre by 0.1 eV, or by 0.3 for an early metal's d and 0.7 for a metal's p."}, "notes": ["Our DFT code projects the states on free atoms' orbitals, made orthogonal by Löwdin's method, and our own script averages over energy, so counts and shares are approximate.", "A shell's centre is the mean energy of the middle 80% of its filled states, over all its element's atoms, and its marks are the means around their 10% and 90% points. Its count includes its share of the bonds, so a formally empty shell has one too.", "Energies are from the valence-band top, and states are counted down to −17 eV. A shell may have gaps between its marks, so its centre is a mean and needn't be a level. Weight in a distant band can pull a mark far out, and the centre too.", "The shares of the highest filled and the lowest empty state are means over any states that are degenerate with them. Those within 0.3 eV can differ, since a flatter band nearby can outweigh that state.", "The rest of the states lies in shells that aren't named, such as most elements' outer s, or in no orbital, as between the atoms. Most metals' empty p shells aren't projected on, so their neighbours' counts and shares take in part of that weight.", "The d shells of Pr and Er are wide enough to take in part of the neighbours' states, so their weight in the filled states can be too high.", "The remaining notes are on the crystal's structure and ground state.", "Pr and Er are calculated as trivalent, with their 4f electrons held in the core, so those moments and levels are left out. Their PAW files are pslibrary's, regenerated with an added f projector that was set by agreement with VASP.", "The gap in r²SCAN is typically 20 to 30% too narrow, by our tests."], "structure": {"cell": {"a": 11.01, "b": 3.964, "c": 11.282, "beta": 108.86}, "sites": [["Pr", "2e", 0.0501, 0.25, 0.1959], ["Er", "2e", 0.1616, 0.25, 0.5874], ["Er", "2e", 0.4428, 0.25, 0.3331], ["Er", "2e", 0.6795, 0.25, 0.0017], ["S", "2e", 0.1202, 0.25, 0.9637], ["S", "2e", 0.3938, 0.25, 0.5575], ["S", "2e", 0.4778, 0.25, 0.1115], ["S", "2e", 0.7321, 0.25, 0.7711], ["S", "2e", 0.8017, 0.25, 0.2514], ["S", "2e", 0.9181, 0.25, 0.5922]], "relaxed_in": "r²SCAN", "starting_structure": "a calculated one from the Materials Project"}, "values": {"filled_shells": {"Pr 5d": {"electrons_per_atom": 1.8, "centre_eV": null, "lower_mark_eV": null, "upper_mark_eV": -1.1}, "Er 5d": {"electrons_per_atom": 1.8, "centre_eV": null, "lower_mark_eV": null, "upper_mark_eV": -1.3}, "S 3p": {"electrons_per_atom": 4.7, "centre_eV": -2.21, "lower_mark_eV": -3.7, "upper_mark_eV": -0.9}}, "shares_within_0.3_eV_of_the_valence_band_top_percent": {"S 3p": 93, "Er 5d": 3, "Pr 5d": 1, "the rest": 3}, "shares_within_0.3_eV_of_the_conduction_band_bottom_percent": {"Pr 5d": 44, "Er 5d": 38, "S 3p": 13, "the rest": 6}, "shares_of_the_highest_filled_state_percent": {"S 3p": 97, "Er 5d": 1, "the rest": 3}, "shares_of_the_lowest_empty_state_percent": {"Pr 5d": 42, "Er 5d": 38, "S 3p": 13, "the rest": 6}}, "ground_state": {"method": "r²SCAN", "program": "our DFT code", "energy_above_hull_meV_per_atom": 0, "magnetic_order_without_4f_moments": "none"}, "notes_on_the_results": {"notes": ["Part of Pr 5d lies far down, among the s bands, which pull its lower mark down to −10.8 eV, and can pull its centre too, which comes out at −3.28 eV, so neither is given as a value.", "Part of Er 5d lies far down, among the s bands, which pull its lower mark down to −11.9 eV, and can pull its centre too, which comes out at −3.70 eV, so neither is given as a value."]}, "run_times": {"this_property": ["Our DFT code, r²SCAN single point with density of states (20 atoms, 63 k-points, 504-point k-mesh for the density of states): 68 s on 16 vCPUs (AMD EPYC)."]}}